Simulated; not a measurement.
{"formula": "ScVGe", "space_group": "I4/mmm", "property": "Bader charges", "method": {"name": "r²SCAN, with Bader's analysis of the density", "program": "our DFT code", "known_error": "In our tests on over 100 crystals, our DFT code's and VASP's mean charges of an element differed by 0.01 e in the median, and by about 0.3 e at most, in perchlorates, where our DFT code's match a calculation with all the electrons."}, "notes": ["A Bader charge is not an oxidation state: in a salt it's usually smaller, and in an alloy it also counts how the atoms share the space.", "Our own script averages the atoms' charges, and gives any maximum of the density on a bond between two like atoms of a non-metal or metalloid to those atoms.", "Electrons between the atoms, as in an electride, count as an atom's unless the density has a maximum there.", "The remaining notes are on the crystal's structure and ground state.", "r²SCAN can give a metal moments that are too large, or that the real one lacks, and can choose the wrong order.", "r²SCAN's large moments on V made several metals' volumes over 5% too large in our tests."], "values": {"mean_charges_e": {"Sc": 1.53, "V": 0.42, "Ge": -1.94}, "mean_basin_volumes_Å3": {"Sc": 11.8, "V": 14.1, "Ge": 27.3}}, "structure": {"cell": {"a": 3.858, "c": 14.304}, "sites": [["Sc", "4e", 0, 0, 0.1692], ["V", "4c", 0, 0.5, 0], ["Ge", "4e", 0, 0, 0.3696]], "relaxed_in": "r²SCAN", "starting_structure": "a calculated one, made by putting other elements into a structure from the Materials Project or the Crystallography Open Database and relaxing it with the learned potential PET-OMat"}, "ground_state": {"method": "r²SCAN", "program": "our DFT code", "energy_above_hull_meV_per_atom": 0, "magnetic_order": "antiferromagnetic"}, "run_times": {"this_property": ["Our DFT code, r²SCAN single point with Bader charges (12 atoms, 400 k-points, spin-polarised): 21 s on 16 vCPUs (AMD EPYC)."]}}